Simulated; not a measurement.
{"formula": "SrSiO3", "space_group": "Pm-3m", "property": "large polarons", "method": {"name": "r²SCAN, by Fröhlich's model and Feynman's solution of it, from the band masses, the Born charges and the vibrations at Γ", "program": "dft", "known_error": "In our tests on six simple semiconductors and halides, the electrons' coupling lay within 20% of the value that follows from measurements in five (listed by Devreese, arXiv:cond-mat/0004497) and was half of it in CuCl (whose measured phonon we took from memory), and holes, edges of d or f bands and compounds of Pb, Bi or Po weren't tested."}, "notes": ["Masses are in electron masses, at the polar phonons' energy from each band edge, and α is the Fröhlich coupling. The model leaves out short-range forces, which can trap a carrier whatever its α.", "The remaining notes are on the crystal's structure and ground state.", "The gap in r²SCAN is typically 20 to 30% too narrow, by our tests."], "caution": "Some of these results are doubtful; see the notes after them.", "values": {"electron_frohlich_coupling": 1.57, "electron_polaron_binding_meV": 151, "electron_polaron_mass_m_e": 0.46, "hole_frohlich_coupling": 3.14, "hole_polaron_binding_meV": 309, "hole_polaron_mass_m_e": 3.1, "mean_longitudinal_polar_phonon_meV": 94}, "structure": {"cell": {"a": 3.658}, "sites": [["Sr", "1a", 0, 0, 0], ["Si", "1b", 0.5, 0.5, 0.5], ["O", "3c", 0, 0.5, 0.5]], "relaxed_in": "r²SCAN", "starting_structure": "a calculated one from the Materials Project"}, "ground_state": {"method": "r²SCAN", "program": "dft", "energy_above_hull_meV_per_atom": 278, "magnetic_order": "none"}, "notes_on_the_results": {"notes": ["ε∞ is 3.67 and ε₀ is 20.6, and 1/ε∞ − 1/ε₀, as a mean over directions, is 0.224. The longitudinal polar modes that screen most lie at about 97 meV.", "Electrons, at Γ: the conductivity mass is 0.34, and α uses ⟨√m⟩² = 0.34. Summed over the polar modes, α is 1.57, and with a mean phonon of 94 meV the length √(ħ/2mω) is 10.9 Å. The polaron is bound by 151 meV, and its mass is 0.46.", "Holes, at R: the conductivity mass is 1.5, and α uses ⟨√m⟩² = 1.4, over 3 bands. Summed over the polar modes, α is 3.14, and with a mean phonon of 94 meV the length √(ħ/2mω) is 5.5 Å. The polaron is bound by 309 meV, and its mass is 3.1. The bands' mixing, which is left out, would make the polaron heavier. By direction and band, the masses run from about 0.63 to 8.7 or more, so one mass stands for them only roughly. So heavy a carrier, with so short a length, may really be a small polaron, which this model doesn't describe.", "The remaining notes are on the crystal's structure and ground state.", "The crystal lies 278 meV per atom above another structure of this formula, a measured one (COD 2006166) in space group C2/c."]}, "run_times": {"this_property": ["r²SCAN DFPT Γ-point phonons, permittivity and Born charges with their ground state (5 atoms, 256 k-points, further k-points of its own for the field's response): 11 s on 4 vCPUs (AMD EPYC).", "r²SCAN single point with band energies, 2 runs (5 atoms, 256 k-points, bands at 49 k-points): 5 s each on 4 vCPUs (AMD EPYC).", "Together these used 84 vCPU-seconds."]}}